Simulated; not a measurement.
{"formula": "Ag5Au7", "space_group": "C2/m", "property": "electric field gradients and quadrupole couplings", "method": {"name": "r²SCAN", "program": "dft", "known_error": "These runs use's own PAW data, which differ from the ground state's."}, "notes": ["The gradients are for atoms at rest. Vzz is the tensor's principal value of largest size. A coupling is the size of eQVzz/h, for the isotope's tabulated quadrupole moment Q (Stone, IAEA, INDC(NDS)-0833, 2021). A site's number counts its element's sites in the structure's order.", "Spin–orbit coupling is left out, which can move the gradients at and beside Au. In our tests it moved some heavy elements' by next to nothing, and Bi's in Bi₂Se₃ by over half."], "caution": "Some of these results are doubtful; see the notes after them.", "values": {"sites": {"Ag1": {"Vzz_1e21_V_per_m2": 1.8, "asymmetry": 0.35}, "Ag2": {"Vzz_1e21_V_per_m2": -1.18, "asymmetry": 0.26}, "Ag3": {"Vzz_1e21_V_per_m2": 1.38, "asymmetry": 0.69}, "Au1": {"Vzz_1e21_V_per_m2": -5.13, "asymmetry": 0.96, "Vzz_axis": "along c", "isotope": "197Au", "quadrupole_coupling_size_MHz": 67.9, "highest_NQR_line_MHz": 38.8}, "Au2": {"Vzz_1e21_V_per_m2": 3.76, "asymmetry": 0.07, "Vzz_axis": "at 22° to its shortest bond (to Ag)", "isotope": "197Au", "quadrupole_coupling_size_MHz": 49.8, "highest_NQR_line_MHz": 24.9}, "Au3": {"Vzz_1e21_V_per_m2": -1.53, "asymmetry": 0.9, "Vzz_axis": "at 42° to its shortest bond (to Au)", "isotope": "197Au", "quadrupole_coupling_size_MHz": 20.2, "highest_NQR_line_MHz": 11.4}, "Au4": {"Vzz_1e21_V_per_m2": -4.21, "asymmetry": 0.71, "Vzz_axis": "at 16° to its shortest bond (to Au)", "isotope": "197Au", "quadrupole_coupling_size_MHz": 55.7, "highest_NQR_line_MHz": 30.1}}}, "structure": {"cell": {"a": 12.418, "b": 4.132, "c": 9.113, "beta": 116.69}, "sites": [["Ag", "2a", 0, 0, 0], ["Ag", "4i", 0.1673, 0, 0.5006], ["Ag", "4i", 0.2497, 0, 0.2493], ["Au", "2d", 0, 0.5, 0.5], ["Au", "4i", 0.0838, 0, 0.7501], ["Au", "4i", 0.334, 0, 0.9983], ["Au", "4i", 0.4156, 0, 0.7477]], "relaxed_in": "r²SCAN", "starting_structure": "a calculated one from the Alexandria database"}, "ground_state": {"method": "r²SCAN", "program": "dft", "energy_above_hull_meV_per_atom": 7, "magnetic_order": "none"}, "notes_on_the_results": {"notes": ["At Au2, a coarser mesh of k-points changes the gradient by 9%.", "At Au3, a coarser mesh of k-points changes the gradient by 18%.", "By Löwdin's projections in the DFT code, Au1's d orbitals hold 9.79 electrons, and dxy + dx²−y² − (dxz + dyz)/2 − dz² is +0.02, with z along the axis of Vzz; Au2's d orbitals hold 9.79 electrons, and dxy + dx²−y² − (dxz + dyz)/2 − dz² is −0.01, with z along the axis of Vzz; Au4's d orbitals hold 9.80 electrons, and dxy + dx²−y² − (dxz + dyz)/2 − dz² is +0.01, with z along the axis of Vzz. These counts move charge from anions to cations, so they compare only between sites with like neighbours, and to about 0.03 electron. A positive imbalance makes Vzz more positive, but uneven p orbitals, which aren't counted, often outweigh it.", "The gradient at Au1, Au2, Au3 and Au4 is less sure than the known error says. Those of linear gold(I) were 11 to 38% too small, and those of square-planar gold(III) up to 1.9 mm/s off, most of all where the measured one is near zero.", "At Ag1, Ag2 and Ag3, a coarser mesh of k-points may change the gradient by up to a quarter, or by 0.04 × 10²¹ V/m² where it is small.", "Where the asymmetry is near 1, Vzz's sign and axis say little."]}, "run_times": {"this_property": ["r²SCAN single point with electric field gradients (12 atoms, 972 k-points): 44 s on 16 vCPUs (Intel Xeon).", "r²SCAN single point with electric field gradients on a coarser k-mesh as a check (12 atoms, 432 k-points): 40 s on 4 vCPUs (Intel Xeon).", "r²SCAN single point (12 atoms, 480 k-points): 37 s on 16 vCPUs (Intel Xeon).", "Together these used 24 vCPU-minutes."]}}